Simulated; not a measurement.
{"formula": "Hf2ON2", "space_group": "P1", "property": "electric field gradients and quadrupole couplings", "method": {"name": "r²SCAN", "program": "dft", "known_error": "In our tests on 74 crystals, 83 quadrupole couplings of various elements lay typically 10% from the measured ones, and within 25% four times in five, though small ones can be far off."}, "notes": ["The gradients are for atoms at rest. Vzz is the tensor's principal value of largest size. A coupling is the size of eQVzz/h, for the isotope's tabulated quadrupole moment Q (Stone, IAEA, INDC(NDS)-0833, 2021). A site's number counts its element's sites in the structure's order.", "Spin–orbit coupling is left out, which can move the gradients at and beside Hf. In our tests it moved some heavy elements' by next to nothing, and Bi's in Bi₂Se₃ by over half.", "The remaining notes are on the crystal's structure and ground state.", "The gap in r²SCAN is typically 20 to 30% too narrow, by our tests."], "caution": "Some of these results are doubtful; see the notes after them.", "structure": {"cell": {"a": 8.692, "b": 8.697, "c": 8.7, "alpha": 109.37, "beta": 109.34, "gamma": 109.49}, "sites": [["Hf", "1a", 0, 0, 0], ["Hf", "1a", 0.0036, 0.5179, 0.5026], ["Hf", "1a", 0.0266, 0.2865, 0.7394], ["Hf", "1a", 0.2073, 0.7483, 0.9542], ["Hf", "1a", 0.2368, 0.9644, 0.6989], ["Hf", "1a", 0.2468, 0.4747, 0.213], ["Hf", "1a", 0.279, 0.247, 0.5212], ["Hf", "1a", 0.4467, 0.2072, 0.2286], ["Hf", "1a", 0.479, 0.4891, 0.9697], ["Hf", "1a", 0.4891, 0.9888, 0.4798], ["Hf", "1a", 0.5254, 0.7816, 0.7427], ["Hf", "1a", 0.7127, 0.758, 0.4595], ["Hf", "1a", 0.7366, 0.0313, 0.2706], ["Hf", "1a", 0.75, 0.5363, 0.786], ["Hf", "1a", 0.7831, 0.2551, 0.0304], ["Hf", "1a", 0.9613, 0.7106, 0.2399], ["O", "1a", 0.0248, 0.2603, 0.4729], ["O", "1a", 0.515, 0.4667, 0.23], ["O", "1a", 0.5309, 0.0499, 0.7612], ["O", "1a", 0.538, 0.2717, 0.5233], ["O", "1a", 0.7207, 0.2741, 0.2524], ["O", "1a", 0.7272, 0.7713, 0.2166], ["O", "1a", 0.771, 0.7657, 0.7174], ["O", "1a", 0.9739, 0.2244, 0.9381], ["N", "1a", 0.0355, 0.5057, 0.2595], ["N", "1a", 0.2217, 0.2407, 0.2615], ["N", "1a", 0.2239, 0.9655, 0.4418], ["N", "1a", 0.2326, 0.0178, 0.9558], ["N", "1a", 0.2501, 0.2285, 0.7573], ["N", "1a", 0.2671, 0.5458, 0.0071], ["N", "1a", 0.267, 0.7297, 0.7269], ["N", "1a", 0.4518, 0.7269, 0.4587], ["N", "1a", 0.4635, 0.9605, 0.219], ["N", "1a", 0.485, 0.5335, 0.7479], ["N", "1a", 0.7155, 0.449, 0.977], ["N", "1a", 0.7526, 0.9892, 0.0236], ["N", "1a", 0.7698, 0.0327, 0.5356], ["N", "1a", 0.9418, 0.483, 0.71], ["N", "1a", 0.9563, 0.7381, 0.5003], ["N", "1a", 0.9999, 0.7732, 0.0325]], "relaxed_in": "r²SCAN", "starting_structure": "a calculated one from the Materials Project"}, "values": {"sites": {"Hf1": {"Vzz_1e21_V_per_m2": 30.6, "asymmetry": 0.3, "isotope": "177Hf", "quadrupole_coupling_size_MHz": 2496, "highest_NQR_line_MHz": 530}, "Hf2": {"Vzz_1e21_V_per_m2": 27.5, "asymmetry": 0.63, "isotope": "177Hf", "quadrupole_coupling_size_MHz": 2241, "highest_NQR_line_MHz": 460}, "Hf3": {"Vzz_1e21_V_per_m2": 19.8, "asymmetry": 0.91, "isotope": "177Hf", "quadrupole_coupling_size_MHz": 1611, "highest_NQR_line_MHz": 314}, "Hf4": {"Vzz_1e21_V_per_m2": -14.8, "asymmetry": 0.69, "isotope": "177Hf", "quadrupole_coupling_size_MHz": 1204, "highest_NQR_line_MHz": 245}, "Hf5": {"Vzz_1e21_V_per_m2": 26.4, "asymmetry": 0.74, "isotope": "177Hf", "quadrupole_coupling_size_MHz": 2155, "highest_NQR_line_MHz": 434}, "Hf6": {"Vzz_1e21_V_per_m2": -12.1, "asymmetry": 0.28, "isotope": "177Hf", "quadrupole_coupling_size_MHz": 987, "highest_NQR_line_MHz": 210}, "Hf7": {"Vzz_1e21_V_per_m2": -23.2, "asymmetry": 0.6, "isotope": "177Hf", "quadrupole_coupling_size_MHz": 1888, "highest_NQR_line_MHz": 389}, "Hf8": {"Vzz_1e21_V_per_m2": -22.0, "asymmetry": 0.79, "isotope": "177Hf", "quadrupole_coupling_size_MHz": 1793, "highest_NQR_line_MHz": 358}, "Hf9": {"Vzz_1e21_V_per_m2": 30.3, "asymmetry": 0.62, "isotope": "177Hf", "quadrupole_coupling_size_MHz": 2471, "highest_NQR_line_MHz": 508}, "Hf10": {"Vzz_1e21_V_per_m2": 32.3, "asymmetry": 0.34, "isotope": "177Hf", "quadrupole_coupling_size_MHz": 2634, "highest_NQR_line_MHz": 558}, "Hf11": {"Vzz_1e21_V_per_m2": -11.2, "asymmetry": 0.55, "isotope": "177Hf", "quadrupole_coupling_size_MHz": 909, "highest_NQR_line_MHz": 189}, "Hf12": {"Vzz_1e21_V_per_m2": -28.5, "asymmetry": 0.21, "isotope": "177Hf", "quadrupole_coupling_size_MHz": 2326, "highest_NQR_line_MHz": 496}, "Hf13": {"Vzz_1e21_V_per_m2": -27.2, "asymmetry": 0.21, "isotope": "177Hf", "quadrupole_coupling_size_MHz": 2214, "highest_NQR_line_MHz": 472}, "Hf14": {"Vzz_1e21_V_per_m2": -27.9, "asymmetry": 0.75, "isotope": "177Hf", "quadrupole_coupling_size_MHz": 2273, "highest_NQR_line_MHz": 458}, "Hf15": {"Vzz_1e21_V_per_m2": -29.8, "asymmetry": 0.73, "isotope": "177Hf", "quadrupole_coupling_size_MHz": 2427, "highest_NQR_line_MHz": 490}, "Hf16": {"Vzz_1e21_V_per_m2": 26.7, "asymmetry": 0.68, "isotope": "177Hf", "quadrupole_coupling_size_MHz": 2174, "highest_NQR_line_MHz": 443}, "O1": {"Vzz_1e21_V_per_m2": -1.95, "asymmetry": 0.84, "isotope": "17O", "quadrupole_coupling_size_MHz": 1.21, "highest_NQR_line_MHz": 0.328}, "O2": {"Vzz_1e21_V_per_m2": 1.95, "asymmetry": 0.97, "isotope": "17O", "quadrupole_coupling_size_MHz": 1.2, "highest_NQR_line_MHz": 0.32}, "O3": {"Vzz_1e21_V_per_m2": 2.4, "asymmetry": 0.78, "isotope": "17O", "quadrupole_coupling_size_MHz": 1.48, "highest_NQR_line_MHz": 0.407}, "O4": {"Vzz_1e21_V_per_m2": 2.19, "asymmetry": 0.76, "isotope": "17O", "quadrupole_coupling_size_MHz": 1.36, "highest_NQR_line_MHz": 0.374}, "O5": {"Vzz_1e21_V_per_m2": -1.78, "asymmetry": 0.63, "isotope": "17O", "quadrupole_coupling_size_MHz": 1.1, "highest_NQR_line_MHz": 0.309}, "O6": {"Vzz_1e21_V_per_m2": 2.03, "asymmetry": 0.86, "isotope": "17O", "quadrupole_coupling_size_MHz": 1.26, "highest_NQR_line_MHz": 0.341}, "O7": {"Vzz_1e21_V_per_m2": -2.29, "asymmetry": 0.97, "isotope": "17O", "quadrupole_coupling_size_MHz": 1.42, "highest_NQR_line_MHz": 0.377}, "O8": {"Vzz_1e21_V_per_m2": -1.76, "asymmetry": 0.71, "isotope": "17O", "quadrupole_coupling_size_MHz": 1.09, "highest_NQR_line_MHz": 0.303}, "N1": {"Vzz_1e21_V_per_m2": 1.48, "asymmetry": 0.31, "Vzz_axis": "at 86° to its shortest bond (to Hf)", "isotope": "14N", "quadrupole_coupling_size_MHz": 0.73, "highest_NQR_line_MHz": 0.604}, "N2": {"Vzz_1e21_V_per_m2": 1.29, "asymmetry": 0.42, "Vzz_axis": "at 60° to its shortest bond (to Hf)", "isotope": "14N", "quadrupole_coupling_size_MHz": 0.638, "highest_NQR_line_MHz": 0.546}, "N3": {"Vzz_1e21_V_per_m2": 1.39, "asymmetry": 0.68, "Vzz_axis": "at 27° to its shortest bond (to Hf)", "isotope": "14N", "quadrupole_coupling_size_MHz": 0.685, "highest_NQR_line_MHz": 0.631}, "N4": {"Vzz_1e21_V_per_m2": -1.16, "asymmetry": 0.66, "Vzz_axis": "at 49° to its shortest bond (to Hf)", "isotope": "14N", "quadrupole_coupling_size_MHz": 0.571, "highest_NQR_line_MHz": 0.523}, "N5": {"Vzz_1e21_V_per_m2": 1.34, "asymmetry": 0.89, "Vzz_axis": "at 67° to its shortest bond (to Hf)", "isotope": "14N", "quadrupole_coupling_size_MHz": 0.664, "highest_NQR_line_MHz": 0.645}, "N6": {"Vzz_1e21_V_per_m2": 1.08, "asymmetry": 0.48, "Vzz_axis": "at 30° to its shortest bond (to Hf)", "isotope": "14N", "quadrupole_coupling_size_MHz": 0.536, "highest_NQR_line_MHz": 0.467}, "N7": {"Vzz_1e21_V_per_m2": 1.34, "asymmetry": 0.86, "Vzz_axis": "at 63° to its shortest bond (to Hf)", "isotope": "14N", "quadrupole_coupling_size_MHz": 0.665, "highest_NQR_line_MHz": 0.641}, "N8": {"Vzz_1e21_V_per_m2": 1.41, "asymmetry": 0.27, "Vzz_axis": "at 68° to its shortest bond (to Hf)", "isotope": "14N", "quadrupole_coupling_size_MHz": 0.694, "highest_NQR_line_MHz": 0.567}, "N9": {"Vzz_1e21_V_per_m2": -1.06, "asymmetry": 0.7, "Vzz_axis": "at 63° to its shortest bond (to Hf)", "isotope": "14N", "quadrupole_coupling_size_MHz": 0.525, "highest_NQR_line_MHz": 0.486}, "N10": {"Vzz_1e21_V_per_m2": 1.57, "asymmetry": 0.51, "Vzz_axis": "at 68° to its shortest bond (to Hf)", "isotope": "14N", "quadrupole_coupling_size_MHz": 0.777, "highest_NQR_line_MHz": 0.682}, "N11": {"Vzz_1e21_V_per_m2": -1.61, "asymmetry": 0.82, "Vzz_axis": "at 36° to its shortest bond (to Hf)", "isotope": "14N", "quadrupole_coupling_size_MHz": 0.798, "highest_NQR_line_MHz": 0.763}, "N12": {"Vzz_1e21_V_per_m2": 1.36, "asymmetry": 0.4, "Vzz_axis": "at 81° to its shortest bond (to Hf)", "isotope": "14N", "quadrupole_coupling_size_MHz": 0.671, "highest_NQR_line_MHz": 0.571}, "N13": {"Vzz_1e21_V_per_m2": 1.13, "asymmetry": 0.99, "isotope": "14N", "quadrupole_coupling_size_MHz": 0.558, "highest_NQR_line_MHz": 0.556}, "N14": {"Vzz_1e21_V_per_m2": -0.96, "asymmetry": 0.8, "Vzz_axis": "at 29° to its shortest bond (to Hf)", "isotope": "14N", "quadrupole_coupling_size_MHz": 0.475, "highest_NQR_line_MHz": 0.452}, "N15": {"Vzz_1e21_V_per_m2": 1.32, "asymmetry": 0.82, "Vzz_axis": "at 62° to its shortest bond (to Hf)", "isotope": "14N", "quadrupole_coupling_size_MHz": 0.65, "highest_NQR_line_MHz": 0.621}, "N16": {"Vzz_1e21_V_per_m2": 1.73, "asymmetry": 0.65, "Vzz_axis": "at 63° to its shortest bond (to Hf)", "isotope": "14N", "quadrupole_coupling_size_MHz": 0.857, "highest_NQR_line_MHz": 0.782}}}, "ground_state": {"method": "r²SCAN", "program": "dft", "energy_above_hull_meV_per_atom": 1, "magnetic_order": "none"}, "notes_on_the_results": {"notes": ["By Löwdin's projections, N10's p orbital along the axis of Vzz holds 1.41 electrons, and the two across it 1.45 each on average; N11's p orbital along the axis of Vzz holds 1.47 electrons, and the two across it 1.43 each on average; N16's p orbital along the axis of Vzz holds 1.41 electrons, and the two across it 1.45 each on average. These counts move charge from anions to cations, so they compare only between sites with like neighbours, and to about 0.03 electron. In our tests an imbalance of under 0.2 electron followed the gradient poorly.", "Where the asymmetry is near 1, Vzz's sign and axis say little."]}, "run_times": {"this_property": ["r²SCAN single point with electric field gradients (40 atoms, 96 k-points): 92 s on 16 vCPUs (AMD EPYC).", "r²SCAN single point (40 atoms, 96 k-points): 2.0 min on 16 vCPUs (AMD EPYC).", "Together these used 57 vCPU-minutes."]}}